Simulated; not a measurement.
{"formula": "AgGeSiP3", "space_group": "Cm", "property": "surface energy and work function", "of": {"face": "(1 0 0)", "terminations": ["P, with Ge at 0.13 Å beneath it as cut", "P, with Si at 0.12 Å beneath it as cut"]}, "method": {"name": "r²SCAN on a slab", "program": "dft", "known_error": "In our r²SCAN tests, work functions were 0.2 eV too low on average and up to 0.7 (37 faces of 16 crystals), and five elements' mean surface energies within 21% of measurement; compounds' are untested."}, "notes": ["The surface stress is rough: in our test on one face of a metal, it went from 0.8 to 1.9 N/m with the mesh and the thickness.", "The cut breaks 4.8 Ge–P (2.36 Å) and 4.8 Si–P (2.27 Å) bonds per nm², for the two new faces together.", "The slab's two sides differ, so its energy and stress are their means, and any pair of numbers is in the order of the terminations.", "The slab is bare and stoichiometric. A learned potential (PET-OMat) chose its cut and starting positions, from which r²SCAN relaxed it, with its middle held. A reconstruction may have been missed, and no other thickness was tried."], "caution": "The crystal's structure or ground state is in some doubt; see the notes after the results.", "structure": {"cell": {"a": 12.743, "b": 3.753, "c": 5.608, "beta": 115.89}, "sites": [["Ag", "2a", 0, 0, 0], ["Ge", "2a", 0.3336, 0, 0.3368], ["Si", "2a", 0.6635, 0, 0.665], ["P", "2a", 0.1735, 0, 0.9139], ["P", "2a", 0.5033, 0, 0.2928], ["P", "2a", 0.8218, 0, 0.5803]], "relaxed_in": "r²SCAN", "starting_structure": "a calculated one from the Open Quantum Materials Database", "slab": {"atoms": 18, "thickness_A": 17.2, "surface_cell": {"a": 3.75, "b": 5.61, "gamma": 90.0}}}, "values": {"mean_surface_energy_J_per_m2": 0.83, "work_function_eV": [4.96, 5.13], "mean_tensile_surface_stress_averaged_over_directions_N_per_m": 2.3, "outer_atoms_move_out_from_slab_middle_A": [{"P": 0.37}, {"P": 0.37}]}, "ground_state": {"method": "r²SCAN", "program": "dft", "energy_above_hull_meV_per_atom": 22, "magnetic_order": "none"}, "notes_on_the_results": {"notes": ["Another cut of this face gives 0.78 J/m², as the mean of its two sides.", "The remaining notes are on the crystal's structure and ground state.", "The ground state's bands, in r²SCAN, touch or overlap only slightly, and that functional can close a real gap."]}, "run_times": {"this_property": ["The learned potential PET-OMat, first guess at the structure, which DFT may not use (6 atoms): 16 s on 4 vCPUs (AMD EPYC).", "The learned potential PET-OMat, screening and relaxations of candidate slabs, 3 runs (at most 112 atoms): from 44 s (1 face) to 3.8 min (14 faces) on 16 vCPUs (AMD EPYC), summing to 5.5 min.", "r²SCAN relaxation in a fixed cell, 4 runs (cell with vacuum): from 36 s (18 atoms, 70 k-points, 6 steps) to 3.6 min (36 atoms, 30 k-points, 10 steps) on 16 vCPUs, summing to 5.6 min.", "r²SCAN single point, 2 runs: 1.9 min (6 atoms, 1,701 k-points) and 3.5 min (30 atoms, 81 k-points, cell with vacuum) on 4 vCPUs (Intel Xeon 6975P-C).", "r²SCAN single point, 5 runs: from 32 s (18 atoms, 150 k-points, cell with vacuum) to 2.0 min (36 atoms, 72 k-points, cell with vacuum) on 16 vCPUs, summing to 4.7 min.", "Together these used 4.6 vCPU-hours.", "These runs were for 4 cuts of its faces together."]}}